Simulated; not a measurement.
{"material": "amorphous SiO₂/largely crystalline HfO₂ with an oxide layer of 75% Tc and 25% Ba", "family": "dipole layers between amorphous silica and largely crystalline hafnia", "design": {"dopant": "Tc", "codopant": "Ba", "share": 25}, "added_cations_1e14_per_cm2": {"Ba": 1.81, "Tc": 5.44}, "method": "Learned potentials made this structure. NEP89 quenched the two films, and PET-MAD relaxed them, and then, with every mass set to 25 u, melted the middle of the stack at 5000 K, held it at 3200 K for 4.5 ps, cooled it to 1400 K in 9 ps and then to 100 K, and relaxed it. r²SCAN at 500 eV (PAW, Γ point, dipole correction) then relaxed it for up to 12 steps, towards 0.12 eV/Å. Atoms tagged 0 stayed where the potentials put them, and those tagged 2 moved as one body. The undoped stacks' and crystalline oxides' values were calculated beforehand in the DFT code, with the same PAW files. A threshold shift is the vacuum step of a blank, which is the same stack with a layer of HfO₂, less this stack's. In trials with Tc alone, no chain of bonds joined the silica to the hafnia in 8 of 11 cells. The shift of such a cell is that of two separate faces with the oxide between them, and not of a bonded gate stack.", "check_against_measurements": "This method missed its check: for six elements, differences between mean shifts were 0.32 V off, where 0.25 was allowed and predicting no change gives 0.44. That supports a large change's direction, and not its size. The other quantities are unchecked. No measured shift was compared for Ba. No measured shift was compared for Tc.", "limits": "There is no silicon channel, gate metal or fixed charge, and the layer was put at the interface by hand. The potentials have no explicit long-range electrostatics. PET-MAD's energies favour large dipoles more than r²SCAN's do, so it probably exaggerates differences between layers. The slab's free faces can set its gap. The melt's height is fixed by an assumed volume for each oxide, which the added thickness mostly repeats.", "note": "This is one small glass. Its step scatters from glass to glass by 0.6 to 1.2 V, depending on the layer, so only the mean of many is a prediction. A state's shares are as the DFT code divides it among the atoms, and another division would give other shares.", "zero_of_the_shifts": "The blank only adds HfO₂ to HfO₂, which should shift nothing, yet its vacuum step lies 0.26 ± 0.05 V from that of the stack with no layer, for an unknown cause. So the zero of these shifts is unsure by about that much, and those from the blank were mostly more negative than the measured ones.", "r2SCAN": {"vacuum_step_hafnia_less_silica_eV": 0.237, "slab_gap_eV": 0.943, "highest_filled_state_shares": {"O": 0.96, "Si": 0.0, "Hf": 0.04, "Tc": 0.0, "Ba": 0.0}, "lowest_empty_state_shares": {"O": 0.51, "Si": 0.01, "Hf": 0.0, "Tc": 0.48, "Ba": 0.0}, "threshold_shift_V": -1.652, "largest_force_left_eV_per_angstrom": 0.389, "dopants": {"Ba": {"effective_coordination_number": 5.65, "oxygen_bond_angstrom": 2.73, "share_of_its_oxygens_on_Si": 0.15, "share_of_its_oxygens_on_Hf": 0.15}, "Tc": {"effective_coordination_number": 3.96, "oxygen_bond_angstrom": 1.717, "share_of_its_oxygens_on_Si": 0.12, "share_of_its_oxygens_on_Hf": 0.24}}, "Si_O_Si_bridges": 46, "oxygens_on_one_Si": 4, "O_O_bonds": 0}, "structure_from_the_learned_potentials": {"cell_angstrom": [10.5, 10.5, 32.0], "elements": "O O O O O Si Si O Si Si Si O Si Si O O O Si O Si Si O O Si Si Si O O O O O Si O O O O O O O O Si O O O Si O O O O O O O O Si O O O Si Si O Si Si Si O Si O Si O O O O O Hf O O O Hf O Hf O O O O O O O Hf O O O Hf Hf O O O O Hf O O O O O O Hf Hf O Hf O Hf O O Hf O O Hf Hf O O Hf O Hf O Hf O Hf O Hf O O Hf O Hf O O Hf O O O O O O O Hf Hf O Tc O O O O Tc Tc O O Ba O O O O O O Ba O O Tc O O O O O Tc O O Tc O", "tags": "1010110000001111001011010011000100110011101000010101110010110100101101102112222212121122122122212121111111122221112221122112111222121212212112111111111111111111111111111111111", "positions_angstrom": [[9.933, 7.314, 10.784], [6.463, 9.793, 5.399], [9.028, 5.88, 12.822], [7.145, 3.904, 5.78], [6.466, 5.168, 12.712], [9.239, 0.796, 9.108], [5.062, 9.721, 6.237], [4.737, 3.018, 6.323], [2.286, 0.317, 6.317], [1.471, 7.931, 7.586], [6.609, 5.971, 8.672], [3.157, 4.156, 8.053], [2.549, 6.051, 11.492], [9.996, 5.861, 11.525], [1.216, 8.245, 9.161], [4.016, 5.453, 11.848], [5.326, 6.929, 8.298], [5.747, 4.28, 6.515], [5.612, 10.15, 18.919], [3.699, 2.698, 7.513], [0.131, 8.693, 10.262], [5.308, 3.449, 10.883], [3.79, 0.089, 5.681], [5.542, 4.969, 11.412], [8.681, 3.822, 6.348], [6.807, 9.943, 8.666], [9.637, 9.861, 9.76], [5.474, 9.705, 12.398], [4.597, 8.189, 6.128], [6.177, 4.528, 8.066], [0.676, 4.201, 8.692], [4.191, 2.431, 10.282], [8.748, 3.639, 7.968], [8.982, 10.395, 5.46], [1.057, 5.535, 12.083], [6.426, 5.782, 10.272], [1.889, 9.407, 7.028], [8.011, 6.479, 7.952], [9.721, 2.157, 9.88], [7.607, 0.82, 9.051], [2.169, 4.315, 9.288], [4.516, 2.015, 8.732], [1.197, 8.524, 16.732], [9.978, 0.842, 7.676], [9.97, 1.032, 6.06], [5.452, 10.163, 7.776], [8.366, 7.775, 5.637], [2.693, 3.16, 10.335], [2.732, 6.909, 7.334], [0.837, 9.411, 11.529], [0.962, 0.732, 5.453], [2.95, 10.008, 12.907], [4.154, 1.058, 11.113], [1.931, 8.861, 12.554], [9.45, 2.54, 5.701], [2.49, 1.681, 7.19], [7.18, 7.676, 12.2], [7.912, 9.303, 5.978], [6.779, 9.113, 11.663], [6.598, 9.122, 10.048], [9.066, 6.73, 6.692], [7.466, 6.383, 13.204], [4.341, 6.862, 6.988], [4.889, 5.607, 6.083], [4.3, 0.329, 12.552], [9.337, 5.275, 6.01], [9.743, 3.677, 9.263], [4.515, 1.384, 13.712], [0.046, 7.358, 7.022], [2.354, 5.788, 9.914], [9.45, 4.71, 10.494], [7.828, 9.237, 7.612], [9.573, 9.476, 25.061], [9.471, 6.028, 22.97], [7.638, 2.953, 16.272], [0.186, 0.726, 24.781], [6.904, 7.725, 26.152], [5.753, 2.475, 26.591], [4.313, 2.474, 25.071], [2.945, 9.467, 26.534], [3.526, 8.491, 18.204], [0.501, 5.976, 26.597], [7.112, 2.774, 22.022], [5.753, 5.979, 26.591], [7.03, 2.63, 19.02], [9.359, 2.499, 22.969], [6.905, 4.226, 26.157], [2.944, 5.97, 26.545], [3.673, 9.41, 22.816], [0.186, 4.224, 24.784], [9.57, 2.476, 25.064], [2.844, 7.562, 22.476], [2.908, 0.724, 24.586], [5.433, 4.224, 24.775], [2.944, 2.466, 26.55], [7.92, 5.651, 20.712], [9.572, 5.976, 25.06], [6.486, 8.012, 21.281], [0.501, 2.473, 26.601], [9.064, 9.474, 22.88], [7.999, 10.178, 12.108], [9.104, 8.084, 20.736], [3.125, 0.995, 17.326], [8.333, 4.356, 22.412], [8.854, 6.689, 19.243], [2.81, 5.824, 18.359], [3.591, 10.354, 18.835], [5.434, 7.722, 24.766], [4.316, 5.972, 25.07], [2.911, 7.712, 24.585], [8.192, 2.479, 26.529], [0.096, 9.566, 20.89], [7.264, 0.172, 14.836], [0.268, 6.897, 18.864], [1.653, 7.721, 26.17], [1.651, 4.221, 26.177], [8.161, 4.226, 24.572], [1.271, 7.911, 21.305], [5.359, 2.321, 21.166], [8.161, 0.73, 24.572], [6.902, 0.726, 26.154], [4.236, 6.16, 22.957], [2.882, 0.749, 22.455], [8.192, 9.476, 26.522], [7.086, 9.504, 20.037], [1.679, 2.688, 22.492], [2.128, 7.596, 19.323], [2.908, 4.213, 24.593], [0.502, 9.473, 26.598], [4.318, 9.472, 25.063], [1.733, 5.517, 22.324], [1.653, 0.722, 26.172], [5.163, 4.261, 20.774], [0.189, 7.726, 24.776], [5.484, 6.08, 21.415], [5.753, 9.476, 26.584], [8.193, 5.979, 26.524], [1.604, 9.665, 19.487], [8.163, 7.723, 24.569], [8.86, 0.203, 20.506], [6.851, 5.854, 22.891], [5.431, 0.726, 24.769], [8.228, 0.919, 22.39], [8.163, 7.479, 22.472], [9.677, 2.659, 18.013], [3.665, 4.699, 17.356], [0.109, 6.254, 15.609], [4.335, 2.224, 22.846], [7.187, 2.25, 13.061], [5.008, 5.537, 16.715], [8.105, 3.303, 17.862], [3.768, 1.215, 15.571], [7.662, 8.121, 18.537], [10.1, 4.132, 21.094], [6.085, 8.148, 16.396], [1.137, 8.349, 13.896], [3.721, 7.166, 20.678], [6.462, 0.416, 21.495], [2.683, 7.594, 11.917], [9.617, 1.334, 13.919], [7.276, 6.769, 14.704], [0.297, 3.475, 15.134], [3.723, 1.013, 20.584], [2.151, 3.901, 20.108], [8.018, 0.872, 13.501], [2.188, 1.62, 14.956], [2.526, 4.231, 16.137], [4.823, 2.474, 15.965], [8.257, 5.059, 17.991], [4.165, 3.405, 18.31], [0.285, 7.942, 15.451], [1.034, 0.178, 22.139], [4.37, 10.089, 15.557], [1.291, 4.06, 21.533], [9.282, 8.69, 15.521]]}, "structure_after_r2SCAN": {"cell_angstrom": [10.5, 10.5, 32.0], "elements": "O O O O O Si Si O Si Si Si O Si Si O O O Si O Si Si O O Si Si Si O O O O O Si O O O O O O O O Si O O O Si O O O O O O O O Si O O O Si Si O Si Si Si O Si O Si O O O O O Hf O O O Hf O Hf O O O O O O O Hf O O O Hf Hf O O O O Hf O O O O O O Hf Hf O Hf O Hf O O Hf O O Hf Hf O O Hf O Hf O Hf O Hf O Hf O O Hf O Hf O O Hf O O O O O O O Hf Hf O Tc O O O O Tc Tc O O Ba O O O O O O Ba O O Tc O O O O O Tc O O Tc O", "tags": "1010110000001111001011010011000100110011101000010101110010110100101101102112222212121122122122212121111111122221112221122112111222121212212112111111111111111111111111111111111", "positions_angstrom": [[10.014, 7.326, 10.791], [6.463, 9.793, 5.399], [9.071, 5.891, 12.8], [7.145, 3.904, 5.78], [6.49, 5.228, 12.732], [9.24, 0.797, 9.11], [5.062, 9.721, 6.237], [4.737, 3.018, 6.323], [2.286, 0.317, 6.317], [1.471, 7.931, 7.586], [6.609, 5.971, 8.672], [3.157, 4.156, 8.053], [2.576, 6.09, 11.479], [10.033, 5.87, 11.521], [1.237, 8.265, 9.154], [4.035, 5.488, 11.846], [5.326, 6.929, 8.298], [5.747, 4.28, 6.515], [6.168, 10.286, 19.143], [3.699, 2.698, 7.513], [0.168, 8.721, 10.266], [5.31, 3.47, 10.904], [3.79, 0.089, 5.681], [5.571, 4.992, 11.435], [8.681, 3.822, 6.348], [6.807, 9.943, 8.666], [9.643, 9.864, 9.762], [5.394, 9.555, 12.285], [4.597, 8.189, 6.128], [6.177, 4.528, 8.066], [0.676, 4.201, 8.692], [4.206, 2.438, 10.294], [8.748, 3.639, 7.968], [8.982, 10.395, 5.46], [1.102, 5.514, 12.076], [6.439, 5.779, 10.268], [1.889, 9.407, 7.028], [8.011, 6.479, 7.952], [9.722, 2.16, 9.879], [7.608, 0.823, 9.042], [2.173, 4.321, 9.29], [4.516, 2.015, 8.732], [1.882, 8.361, 16.591], [9.978, 0.842, 7.676], [9.97, 1.032, 6.06], [5.452, 10.163, 7.776], [8.366, 7.775, 5.637], [2.702, 3.173, 10.344], [2.732, 6.909, 7.334], [0.884, 9.47, 11.504], [0.962, 0.732, 5.453], [2.969, 10.07, 12.957], [4.162, 1.067, 11.123], [1.954, 8.928, 12.563], [9.45, 2.54, 5.701], [2.49, 1.681, 7.19], [7.274, 7.68, 12.14], [7.912, 9.303, 5.978], [6.782, 9.096, 11.639], [6.627, 9.098, 10.019], [9.066, 6.73, 6.692], [7.536, 6.427, 13.201], [4.341, 6.862, 6.988], [4.889, 5.607, 6.083], [4.373, 0.299, 12.548], [9.337, 5.275, 6.01], [9.743, 3.679, 9.263], [4.85, 1.299, 13.661], [0.046, 7.358, 7.022], [2.37, 5.8, 9.903], [9.476, 4.722, 10.488], [7.828, 9.237, 7.612], [10.118, 9.556, 25.247], [9.982, 6.122, 23.132], [8.862, 3.722, 15.484], [0.73, 0.806, 24.967], [7.449, 7.806, 26.338], [6.298, 2.556, 26.777], [4.858, 2.554, 25.257], [3.49, 9.548, 26.72], [4.124, 8.573, 18.408], [1.046, 6.057, 26.783], [7.726, 2.824, 22.08], [6.298, 6.06, 26.777], [8.195, 2.832, 18.064], [9.928, 2.595, 23.141], [7.45, 4.307, 26.343], [3.488, 6.051, 26.731], [4.18, 9.488, 22.968], [0.731, 4.304, 24.97], [10.115, 2.556, 25.25], [3.399, 7.621, 22.665], [3.453, 0.805, 24.772], [5.978, 4.304, 24.961], [3.489, 2.547, 26.736], [8.498, 5.607, 20.74], [10.116, 6.056, 25.246], [7.012, 8.04, 21.451], [1.046, 2.554, 26.787], [9.629, 9.546, 23.067], [7.921, 10.245, 12.081], [9.624, 8.148, 20.947], [3.799, 0.978, 17.43], [8.91, 4.423, 22.537], [9.388, 6.816, 19.419], [3.146, 5.976, 18.222], [4.157, 10.429, 19.056], [5.98, 7.802, 24.952], [4.861, 6.052, 25.256], [3.456, 7.792, 24.771], [8.737, 2.56, 26.715], [0.648, 9.619, 21.049], [7.722, 0.296, 14.888], [0.793, 7.104, 18.998], [2.198, 7.802, 26.356], [2.196, 4.301, 26.363], [8.706, 4.306, 24.758], [1.838, 7.982, 21.462], [5.886, 2.35, 21.447], [8.706, 0.81, 24.758], [7.447, 0.807, 26.34], [4.805, 6.236, 23.117], [3.375, 0.825, 22.661], [8.737, 9.557, 26.708], [7.626, 9.584, 20.265], [2.3, 2.811, 22.584], [2.689, 7.663, 19.487], [3.453, 4.294, 24.779], [1.047, 9.554, 26.784], [4.863, 9.553, 25.249], [2.209, 5.684, 22.759], [2.198, 0.802, 26.358], [5.712, 4.253, 20.907], [0.734, 7.807, 24.962], [6.013, 6.093, 21.549], [6.298, 9.556, 26.77], [8.738, 6.06, 26.71], [2.177, 9.738, 19.648], [8.708, 7.804, 24.755], [9.406, 0.254, 20.681], [7.414, 5.881, 22.974], [5.976, 0.806, 24.955], [8.813, 0.999, 22.579], [8.682, 7.57, 22.687], [10.819, 3.462, 17.308], [4.111, 4.892, 17.274], [0.623, 6.151, 15.527], [4.869, 2.296, 23.08], [7.474, 2.375, 13.101], [5.55, 5.71, 16.86], [9.158, 3.882, 17.166], [4.313, 1.158, 15.678], [8.157, 8.226, 18.76], [10.742, 4.276, 21.293], [6.607, 8.228, 16.648], [1.086, 8.452, 13.884], [4.233, 7.148, 20.824], [7.017, 0.456, 21.751], [2.665, 7.628, 11.931], [9.916, 1.294, 13.565], [7.424, 6.903, 14.678], [1.059, 3.521, 14.631], [4.258, 1.093, 20.799], [2.826, 4.41, 20.401], [8.256, 0.946, 13.433], [2.735, 1.625, 15.108], [3.194, 4.474, 15.868], [5.476, 2.359, 15.876], [8.929, 5.539, 17.73], [4.468, 3.54, 18.202], [0.675, 7.851, 15.55], [1.538, 0.29, 22.275], [4.886, 10.032, 15.536], [1.91, 4.29, 21.796], [9.702, 8.501, 16.044]]}, "run_times": ["melt and quench of 2 cells with the learned potential PET-MAD, 64 runs (175 atoms): 2,248 to 10,662 s each on 4 vCPUs (AMD EPYC, Intel Xeon).", "r²SCAN relaxation, 127 runs (175 atoms): 218 to 2,602 s each on 16 vCPUs (AMD EPYC, Intel Xeon).", "HSE06 single point, 2 runs (175 atoms): 895 to 1,028 s each on 16 vCPUs (AMD EPYC)."]}